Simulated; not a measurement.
{"material": "ScNi on Ge(110)", "family": "metallic compounds on silicon and germanium", "design": {"semiconductor": "Ge", "face": "(110)", "contact": "ScNi"}, "name": "ScNi on Ge(110)", "semiconductor": "Ge", "semiconductor_face": "(110)", "contact": "ScNi", "contact_structure": "relaxed from COD 1523178", "contact_space_group": "Pm-3m", "spin": "none, so any magnetic order is left out", "terminating_element": null, "segregated_element": null, "method": "Periodic cells of alternating semiconductor and contact, each with two interfaces and its own orientation of the contact, which takes the strain. The learned potential PET-MAD chose each cell's endings and arrangement. Our DFT code then relaxed all but the semiconductor's middle in r²SCAN (PAW, 480 eV). A barrier joins r²SCAN's Fermi level to the bulk's HSE06 band edges through the electrostatic potential in that middle, with spin–orbit coupling in the valence edge. It and the interface energy are means of the cell's two interfaces. The interface energy is against the bulk semiconductor and the strained contact, whose strain energy is the learned potential's, at the chemical potentials given, which are in the middle of any range that is left free, and against the pure element for any added atoms. That with no reservoir has each cell at the potentials that favour it least, of those that the two crystals allow. A relaxation has settled once its forces are under 0.12 eV/Å and the next step promises under 0.03 eV, or once they are under 0.35 eV/Å and two steps have gained under 0.03 eV.", "check_against_measurements": {"summary": "This method failed its comparison with measurements on such contacts. Against published barriers of 12 compound contacts on Si and Ge, half of them sputtered nitrides and most with one reading, it was 0.30 eV off (root mean square). The difference between two contacts was 0.36 eV off, which is worse than the 0.26 eV of predicting none, and had the right sign in only 7 of 18 pairs that differ by 0.2 eV or more. Three of the nitrides, including the worst miss, had an amorphous layer at the interface, which the calculation lacks, but it fails without them too. SiGe and interface energies are unchecked. So these values are this method's, and aren't known to be a real contact's.", "properties": {}}, "known_limit": "In the comparison with measurements, six of the seven contacts on Ge whose electron barriers were calculated under 0.35 eV measure 0.49 to 0.60 eV. So a low calculated electron barrier on Ge, or a high one for holes, is probably not a real contact's.", "notes": ["every interface is clean and at 0 K; the search lets the outer 3 to 4 Å of each crystal mix, which for a reactive metal can take up most or all of the contact, as that may be only 11 Å thick", "the search is short and can miss the lowest arrangement, and the barriers have no image lowering or band bending", "the k-mesh is shifted to leave out the zone's centre, so states at a band's very edge aren't sampled; a negative barrier means that the Fermi level lies in the band, and its size is rough", "VASP supplied the band edges' small steps from the k-mesh to the true extrema, and the spin–orbit shift"], "caution": "Some of these results are doubtful; see the notes after them.", "electron_barrier_eV": 0.43, "hole_barrier_eV": 0.23, "hse06_band_gap_eV": 0.65, "interface_energy_J_per_m2": -0.56, "interface_energy_with_no_reservoir_J_per_m2": -0.22, "values_are": "means over the cells", "cells_without_a_result": 0, "barrier_standard_error_eV": 0.07, "barrier_standard_error_is": "from the 0.14 eV by which such a contact's cells usually scatter", "chemical_potentials_against_the_elements_eV": {"Ge": 0.0, "Sc": -0.49, "Ni": -0.49}, "cells": [{"contact_face": "(210)", "contact_strains_percent": [4.1, -1.2], "area_angstrom2": 68.3, "formula": "Ge77Ni23Sc30", "electron_barrier_eV": 0.36, "hole_barrier_eV": 0.29, "interface_energy_J_per_m2": -0.66, "rough_electron_barriers_at_the_semiconductors_upper_and_lower_faces_from_the_field_in_its_middle_eV": [0.23, 0.49], "k_mesh": [4, 4, 1], "largest_force_eV_per_angstrom": 0.069, "relaxation_settled": true, "thickest_mixed_layer_angstrom": 2.6, "contact_atoms": 53, "contact_atoms_over_3.6_angstrom_from_the_semiconductors": 20, "structure_from_the_learned_potential": {"lattice_angstrom": [[4.013, 5.676, 0.0], [-8.027, 5.676, 0.0], [-2.313, 3.183, 38.02]], "species": ["Sc", "Sc", "Sc", "Ni", "Ni", "Ni", "Sc", "Sc", "Sc", "Ni", "Ni", "Ni", "Ge", "Ge", "Ge", "Ge", "Ge", "Sc", "Sc", "Ge", "Sc", "Sc", "Sc", "Ge", "Ge", "Ge", "Ge", "Ge", "Ge", "Ge", "Ge", "Ge", "Ge", "Ge", "Ge", "Ge", "Ge", "Ge", "Ge", "Ge", "Ge", "Ge", "Ge", "Ge", "Ge", "Ge", "Ge", "Ge", "Ge", "Ge", "Ge", "Ge", "Ge", "Ge", "Ge", "Ge", "Ge", "Ge", "Ge", "Ge", "Ge", "Ge", "Ge", "Ge", "Ge", "Ge", "Ge", "Ge", "Ge", "Ge", "Ge", "Ge", "Ge", "Ge", "Ge", "Ge", "Ge", "Ge", "Ge", "Ge", "Ge", "Ge", "Ge", "Ge", "Ge", "Ge", "Ge", "Ge", "Ge", "Sc", "Sc", "Ge", "Ge", "Ge", "Sc", "Sc", "Ge", "Ge", "Ni", "Ni", "Sc", "Ni", "Sc", "Sc", "Ni", "Ni", "Sc", "Sc", "Sc", "Ni", "Ni", "Ni", "Sc", "Sc", "Sc", "Ni", "Ni", "Ni", "Sc", "Sc", "Sc", "Ni", "Ni", "Ni", "Sc", "Sc", "Sc", "Ni", "Ni", "Ni"], "cartesian_positions_angstrom": [[-2.684, 3.858, -16.264], [-5.434, 5.629, -16.312], [-0.028, 1.851, -16.248], [-2.91, 6.498, -16.341], [-0.122, 4.527, -16.31], [-5.456, 8.358, -16.262], [-3.174, 8.724, -14.956], [2.112, 4.986, -14.926], [-0.712, 6.697, -14.977], [-2.175, 2.0, -14.554], [-7.381, 5.606, -14.474], [-4.618, 3.706, -14.517], [-3.46, 5.8, -14.127], [-5.962, 7.578, -14.068], [-0.559, 3.804, -14.08], [-4.271, 10.085, -12.551], [0.855, 6.562, -12.714], [-0.458, 1.424, -12.601], [-5.673, 5.084, -12.486], [-1.131, 8.081, -12.483], [-2.697, 3.754, -12.263], [-3.822, 7.543, -11.944], [1.224, 3.93, -11.828], [-6.079, 7.263, -10.229], [-4.021, 11.315, -10.172], [1.957, 7.249, -10.194], [-3.994, 5.478, -10.162], [-1.911, 7.05, -10.07], [0.024, 5.581, -10.055], [-6.04, 8.465, -8.054], [-1.984, 2.833, -8.036], [-4.031, 9.916, -8.078], [-4.005, 4.258, -8.026], [-2.001, 8.504, -8.061], [0.012, 4.255, -7.999], [-2.007, 7.095, -6.02], [-6.02, 7.095, -6.02], [2.007, 7.095, -6.02], [-4.013, 5.676, -6.02], [-8.027, 5.676, -6.02], [0.0, 5.676, -6.02], [-4.013, 4.257, -4.013], [-4.013, 9.932, -4.013], [0.0, 4.257, -4.013], [-2.007, 8.514, -4.013], [-6.02, 8.514, -4.013], [-2.007, 2.838, -4.013], [-2.007, 7.095, -2.007], [-6.02, 7.095, -2.007], [2.007, 7.095, -2.007], [-4.013, 5.676, -2.007], [-8.027, 5.676, -2.007], [0.0, 5.676, -2.007], [-4.013, 4.257, 0.0], [-4.013, 9.932, 0.0], [0.0, 4.257, 0.0], [-2.007, 8.514, 0.0], [-6.02, 8.514, 0.0], [-2.007, 2.838, 0.0], [-2.007, 7.095, 2.007], [-6.02, 7.095, 2.007], [2.007, 7.095, 2.007], [-4.013, 5.676, 2.007], [-8.027, 5.676, 2.007], [0.0, 5.676, 2.007], [-4.013, 4.257, 4.013], [-4.013, 9.932, 4.013], [0.0, 4.257, 4.013], [-2.007, 8.514, 4.013], [-6.02, 8.514, 4.013], [-2.007, 2.838, 4.013], [-2.007, 7.095, 6.02], [-6.02, 7.095, 6.02], [2.007, 7.095, 6.02], [-4.013, 5.676, 6.02], [-8.027, 5.676, 6.02], [0.0, 5.676, 6.02], [1.927, 2.9, 7.963], [-3.937, 4.245, 8.012], [-1.96, 8.553, 7.991], [-4.029, 9.896, 7.988], [-0.074, 4.314, 8.111], [-1.98, 2.736, 8.169], [-6.218, 7.077, 9.888], [-3.866, 5.764, 9.97], [-1.828, 7.343, 10.104], [3.888, 5.447, 10.089], [0.044, 5.73, 10.186], [-1.951, 1.535, 10.425], [-4.017, 8.422, 11.253], [-5.942, 5.258, 11.872], [1.564, 2.365, 12.269], [-3.32, 5.71, 12.445], [-0.553, 4.761, 12.414], [2.473, 5.432, 12.724], [-1.158, 7.645, 13.002], [-3.202, 9.493, 13.728], [-2.381, 2.364, 13.709], [-7.266, 6.328, 13.983], [-4.658, 4.435, 14.102], [-4.729, 7.169, 14.399], [0.543, 5.905, 14.408], [0.372, 3.224, 14.481], [-2.099, 5.05, 14.726], [-5.104, 9.871, 15.237], [-2.321, 7.943, 15.443], [-1.206, 1.021, 15.922], [-3.867, 2.784, 16.05], [-6.436, 4.951, 16.105], [-3.928, 5.544, 16.666], [-6.687, 7.541, 16.583], [-1.403, 3.6, 16.851], [-4.233, 8.23, 17.268], [1.083, 4.5, 17.188], [-1.527, 6.304, 17.412], [-1.599, 8.994, 17.992], [-4.302, 10.9, 17.941], [1.16, 7.155, 18.047], [-5.708, 6.007, 18.899], [-0.338, 2.181, 18.794], [-3.074, 4.074, 18.879], [-3.211, 6.653, 19.463], [-5.936, 8.614, 19.387], [-0.563, 4.762, 19.487], [-3.359, 9.331, 19.926], [2.0, 5.584, 19.918], [-0.633, 7.466, 20.0], [-4.982, 4.33, 21.017], [-7.558, 6.124, 21.019], [-2.233, 2.384, 21.033]]}, "structure_relaxed_in_r2scan": {"lattice_angstrom": [[4.013, 5.676, 0.0], [-8.027, 5.676, 0.0], [-2.312, 3.188, 37.969]], "species": ["Sc", "Sc", "Sc", "Ni", "Ni", "Ni", "Sc", "Sc", "Sc", "Ni", "Ni", "Ni", "Ge", "Ge", "Ge", "Ge", "Ge", "Sc", "Sc", "Ge", "Sc", "Sc", "Sc", "Ge", "Ge", "Ge", "Ge", "Ge", "Ge", "Ge", "Ge", "Ge", "Ge", "Ge", "Ge", "Ge", "Ge", "Ge", "Ge", "Ge", "Ge", "Ge", "Ge", "Ge", "Ge", "Ge", "Ge", "Ge", "Ge", "Ge", "Ge", "Ge", "Ge", "Ge", "Ge", "Ge", "Ge", "Ge", "Ge", "Ge", "Ge", "Ge", "Ge", "Ge", "Ge", "Ge", "Ge", "Ge", "Ge", "Ge", "Ge", "Ge", "Ge", "Ge", "Ge", "Ge", "Ge", "Ge", "Ge", "Ge", "Ge", "Ge", "Ge", "Ge", "Ge", "Ge", "Ge", "Ge", "Ge", "Sc", "Sc", "Ge", "Ge", "Ge", "Sc", "Sc", "Ge", "Ge", "Ni", "Ni", "Sc", "Ni", "Sc", "Sc", "Ni", "Ni", "Sc", "Sc", "Sc", "Ni", "Ni", "Ni", "Sc", "Sc", "Sc", "Ni", "Ni", "Ni", "Sc", "Sc", "Sc", "Ni", "Ni", "Ni", "Sc", "Sc", "Sc", "Ni", "Ni", "Ni"], "cartesian_positions_angstrom": [[-2.691, 3.84, -16.265], [-5.428, 5.643, -16.261], [-0.049, 1.858, -16.222], [-2.933, 6.488, -16.307], [-0.109, 4.517, -16.302], [-5.477, 8.361, -16.244], [-3.204, 8.725, -14.96], [2.083, 4.976, -14.902], [-0.743, 6.644, -14.948], [-2.237, 1.98, -14.534], [-7.418, 5.585, -14.464], [-4.612, 3.647, -14.507], [-3.385, 5.724, -14.096], [-6.006, 7.623, -14.037], [-0.6, 3.811, -14.068], [-4.265, 10.078, -12.492], [0.829, 6.547, -12.684], [-0.481, 1.42, -12.639], [-5.676, 5.089, -12.552], [-1.115, 8.057, -12.419], [-2.691, 3.75, -12.237], [-3.83, 7.508, -11.996], [1.213, 3.903, -11.82], [-6.039, 7.248, -10.199], [-4.005, 11.368, -10.144], [1.995, 7.283, -10.155], [-4.014, 5.49, -10.156], [-1.906, 7.023, -10.057], [0.07, 5.611, -10.033], [-6.027, 8.488, -8.032], [-1.969, 2.844, -8.014], [-4.02, 9.931, -8.083], [-4.001, 4.253, -8.025], [-2.003, 8.503, -8.068], [0.012, 4.261, -7.983], [-2.007, 7.095, -6.02], [-6.02, 7.095, -6.02], [2.007, 7.095, -6.02], [-4.013, 5.676, -6.02], [-8.027, 5.676, -6.02], [0.0, 5.676, -6.02], [-4.013, 4.257, -4.013], [-4.013, 9.932, -4.013], [0.0, 4.257, -4.013], [-2.007, 8.514, -4.013], [-6.02, 8.514, -4.013], [-2.007, 2.838, -4.013], [-2.007, 7.095, -2.007], [-6.02, 7.095, -2.007], [2.007, 7.095, -2.007], [-4.013, 5.676, -2.007], [-8.027, 5.676, -2.007], [0.0, 5.676, -2.007], [-4.013, 4.257, 0.0], [-4.013, 9.932, 0.0], [0.0, 4.257, 0.0], [-2.007, 8.514, 0.0], [-6.02, 8.514, 0.0], [-2.007, 2.838, 0.0], [-2.007, 7.095, 2.007], [-6.02, 7.095, 2.007], [2.007, 7.095, 2.007], [-4.013, 5.676, 2.007], [-8.027, 5.676, 2.007], [0.0, 5.676, 2.007], [-4.013, 4.257, 4.013], [-4.013, 9.932, 4.013], [0.0, 4.257, 4.013], [-2.007, 8.514, 4.013], [-6.02, 8.514, 4.013], [-2.007, 2.838, 4.013], [-2.007, 7.095, 6.02], [-6.02, 7.095, 6.02], [2.007, 7.095, 6.02], [-4.013, 5.676, 6.02], [-8.027, 5.676, 6.02], [0.0, 5.676, 6.02], [1.949, 2.905, 7.953], [-3.933, 4.252, 8.011], [-1.95, 8.556, 7.978], [-4.007, 9.906, 7.99], [-0.068, 4.304, 8.093], [-1.978, 2.739, 8.144], [-6.209, 7.093, 9.875], [-3.879, 5.806, 9.956], [-1.82, 7.361, 10.095], [3.89, 5.474, 10.079], [0.043, 5.713, 10.161], [-1.95, 1.55, 10.386], [-4.041, 8.422, 11.23], [-5.966, 5.271, 11.88], [1.508, 2.424, 12.266], [-3.361, 5.76, 12.424], [-0.458, 4.634, 12.368], [2.514, 5.439, 12.742], [-1.169, 7.624, 13.016], [-3.198, 9.492, 13.7], [-2.418, 2.346, 13.794], [-7.26, 6.351, 13.966], [-4.66, 4.423, 14.065], [-4.746, 7.176, 14.403], [0.537, 5.909, 14.356], [0.368, 3.23, 14.557], [-2.111, 5.021, 14.671], [-5.032, 9.898, 15.269], [-2.348, 7.972, 15.436], [-1.209, 1.015, 15.961], [-3.898, 2.828, 16.091], [-6.434, 4.939, 16.083], [-3.929, 5.541, 16.653], [-6.696, 7.503, 16.607], [-1.417, 3.581, 16.856], [-4.212, 8.192, 17.285], [1.116, 4.462, 17.204], [-1.503, 6.268, 17.35], [-1.636, 8.997, 18.014], [-4.268, 10.876, 17.95], [1.141, 7.147, 18.086], [-5.736, 6.0, 18.866], [-0.361, 2.18, 18.802], [-3.096, 4.093, 18.869], [-3.209, 6.661, 19.423], [-5.955, 8.612, 19.381], [-0.549, 4.772, 19.46], [-3.385, 9.325, 19.938], [1.998, 5.566, 19.914], [-0.658, 7.453, 19.967], [-4.989, 4.323, 20.98], [-7.582, 6.117, 21.01], [-2.232, 2.385, 21.008]]}}, {"contact_face": "(110)", "contact_strains_percent": [4.1, 4.1], "area_angstrom2": 45.6, "formula": "Ge51Ni20Sc24", "electron_barrier_eV": 0.33, "hole_barrier_eV": 0.32, "interface_energy_J_per_m2": -0.61, "rough_electron_barriers_at_the_semiconductors_upper_and_lower_faces_from_the_field_in_its_middle_eV": [0.44, 0.22], "depth_of_the_deepest_atom_whose_bonding_differs_from_the_bulks_angstrom": 4.1, "k_mesh": [6, 4, 1], "largest_force_eV_per_angstrom": 0.08, "relaxation_settled": true, "thickest_mixed_layer_angstrom": 3.8, "contact_atoms": 44, "contact_atoms_over_3.6_angstrom_from_the_semiconductors": 20, "structure_from_the_learned_potential": {"lattice_angstrom": [[0.0, 5.676, 0.0], [-8.027, 0.0, 0.0], [0.655, -2.006, 40.118]], "species": ["Ni", "Ni", "Ni", "Sc", "Sc", "Sc", "Ni", "Ge", "Ge", "Sc", "Ni", "Ni", "Sc", "Ge", "Ge", "Sc", "Sc", "Sc", "Ge", "Ge", "Ge", "Ge", "Ge", "Ge", "Ge", "Ge", "Ge", "Ge", "Ge", "Ge", "Ge", "Ge", "Ge", "Ge", "Ge", "Ge", "Ge", "Ge", "Ge", "Ge", "Ge", "Ge", "Ge", "Ge", "Ge", "Ge", "Ge", "Ge", "Ge", "Ge", "Ge", "Ge", "Ge", "Ge", "Ge", "Ge", "Ge", "Ge", "Ge", "Ge", "Ge", "Sc", "Sc", "Ge", "Ge", "Sc", "Sc", "Ni", "Ge", "Ni", "Ge", "Ni", "Sc", "Sc", "Ni", "Ni", "Sc", "Sc", "Sc", "Sc", "Ni", "Ni", "Ni", "Sc", "Sc", "Sc", "Ni", "Ni", "Ni", "Sc", "Sc", "Sc", "Ni", "Ni", "Ni"], "cartesian_positions_angstrom": [[-1.476, 0.009, -16.65], [-6.963, 1.863, -16.518], [-4.195, 3.901, -16.461], [-6.898, 4.901, -16.507], [-4.133, 1.142, -16.306], [-1.554, 3.065, -16.077], [-5.988, 3.162, -14.813], [-1.859, 0.662, -14.521], [-6.031, 0.813, -14.298], [-4.092, 4.52, -13.858], [-8.003, 1.877, -13.506], [-3.924, 1.74, -13.543], [-7.79, 4.612, -13.378], [-1.977, 3.018, -12.78], [-5.935, 2.765, -12.43], [-2.046, 0.268, -11.933], [-3.696, 2.726, -10.673], [-0.263, 2.688, -10.653], [-7.861, 5.457, -10.45], [-4.171, 5.444, -10.407], [-5.999, 1.353, -10.047], [-1.996, 0.685, -9.23], [-8.002, 4.332, -8.135], [-4.04, 4.325, -8.115], [-2.003, 2.885, -8.041], [-6.019, 2.805, -8.017], [-6.02, 1.419, -6.02], [-2.007, 1.419, -6.02], [-4.013, 0.0, -6.02], [0.0, 0.0, -6.02], [-4.013, 4.257, -4.013], [0.0, 4.257, -4.013], [-2.007, 2.838, -4.013], [-6.02, 2.838, -4.013], [-2.007, 1.419, -2.007], [-6.02, 1.419, -2.007], [0.0, 0.0, -2.007], [-4.013, 0.0, -2.007], [0.0, 4.257, 0.0], [-4.013, 4.257, 0.0], [-6.02, 2.838, 0.0], [-2.007, 2.838, 0.0], [-6.02, 1.419, 2.007], [-2.007, 1.419, 2.007], [-4.013, 0.0, 2.007], [0.0, 0.0, 2.007], [-4.013, 4.257, 4.013], [0.0, 4.257, 4.013], [-2.007, 2.838, 4.013], [-6.02, 2.838, 4.013], [-2.007, 1.419, 6.02], [-6.02, 1.419, 6.02], [0.0, 0.0, 6.02], [-4.013, 0.0, 6.02], [-4.064, 4.298, 8.144], [-0.039, 4.427, 8.094], [-1.999, 2.876, 8.088], [-6.196, 2.846, 7.952], [-6.876, 1.21, 9.698], [-3.234, 6.203, 9.743], [-1.088, 2.238, 10.404], [-0.923, 5.048, 10.649], [-5.815, 4.388, 10.458], [-4.874, 1.735, 11.184], [-3.5, 4.988, 12.056], [-7.358, 1.789, 12.537], [-2.523, 2.268, 12.898], [-4.896, 3.303, 12.948], [-6.889, 4.657, 13.132], [-5.039, 0.728, 13.322], [-1.359, 5.311, 13.294], [-0.679, 3.659, 14.861], [-3.607, 4.833, 15.002], [-6.193, 2.81, 15.219], [-3.679, 2.041, 15.173], [-6.474, 5.732, 15.267], [-0.9, 1.058, 15.487], [0.429, 4.656, 17.374], [-4.941, 0.96, 17.31], [-2.332, 3.029, 17.247], [0.577, 1.924, 17.413], [-4.923, 3.862, 17.322], [-2.501, 5.776, 17.322], [-6.228, 2.864, 19.56], [-3.579, 4.795, 19.513], [-0.958, 1.008, 19.348], [-6.246, 5.764, 19.438], [-3.601, 1.951, 19.414], [-0.951, 3.718, 19.425], [-4.942, 0.933, 21.64], [-2.289, 2.824, 21.572], [0.347, 4.843, 21.507], [-4.881, 3.888, 21.654], [-2.238, 5.784, 21.702], [0.262, 1.904, 21.669]]}, "structure_relaxed_in_r2scan": {"lattice_angstrom": [[0.0, 5.676, 0.0], [-8.027, 0.0, 0.0], [0.714, -2.02, 40.095]], "species": ["Ni", "Ni", "Ni", "Sc", "Sc", "Sc", "Ni", "Ge", "Ge", "Sc", "Ni", "Ni", "Sc", "Ge", "Ge", "Sc", "Sc", "Sc", "Ge", "Ge", "Ge", "Ge", "Ge", "Ge", "Ge", "Ge", "Ge", "Ge", "Ge", "Ge", "Ge", "Ge", "Ge", "Ge", "Ge", "Ge", "Ge", "Ge", "Ge", "Ge", "Ge", "Ge", "Ge", "Ge", "Ge", "Ge", "Ge", "Ge", "Ge", "Ge", "Ge", "Ge", "Ge", "Ge", "Ge", "Ge", "Ge", "Ge", "Ge", "Ge", "Ge", "Sc", "Sc", "Ge", "Ge", "Sc", "Sc", "Ni", "Ge", "Ni", "Ge", "Ni", "Sc", "Sc", "Ni", "Ni", "Sc", "Sc", "Sc", "Sc", "Ni", "Ni", "Ni", "Sc", "Sc", "Sc", "Ni", "Ni", "Ni", "Sc", "Sc", "Sc", "Ni", "Ni", "Ni"], "cartesian_positions_angstrom": [[-1.477, -0.019, -16.639], [-7.309, 1.782, -16.306], [-4.16, 3.99, -16.438], [-6.903, 4.912, -16.41], [-4.181, 1.133, -16.26], [-1.63, 3.071, -16.043], [-5.876, 3.029, -14.968], [-1.889, 0.627, -14.526], [-6.046, 0.816, -14.139], [-4.168, 4.536, -13.825], [-8.048, 1.884, -13.545], [-3.907, 1.75, -13.592], [-7.781, 4.581, -13.412], [-2.006, 3.031, -12.868], [-5.936, 2.804, -12.448], [-2.048, 0.179, -11.949], [-3.626, 2.698, -10.686], [-0.338, 2.618, -10.732], [-7.886, 5.366, -10.395], [-4.208, 5.396, -10.423], [-6.018, 1.387, -10.095], [-2.036, 0.617, -9.287], [-7.932, 4.296, -8.092], [-4.028, 4.315, -8.094], [-1.969, 2.862, -8.099], [-5.98, 2.775, -8.028], [-6.02, 1.419, -6.02], [-2.007, 1.419, -6.02], [-4.013, 0.0, -6.02], [0.0, 0.0, -6.02], [-4.013, 4.257, -4.013], [0.0, 4.257, -4.013], [-2.007, 2.838, -4.013], [-6.02, 2.838, -4.013], [-2.007, 1.419, -2.007], [-6.02, 1.419, -2.007], [0.0, 0.0, -2.007], [-4.013, 0.0, -2.007], [0.0, 4.257, 0.0], [-4.013, 4.257, 0.0], [-6.02, 2.838, 0.0], [-2.007, 2.838, 0.0], [-6.02, 1.419, 2.007], [-2.007, 1.419, 2.007], [-4.013, 0.0, 2.007], [0.0, 0.0, 2.007], [-4.013, 4.257, 4.013], [0.0, 4.257, 4.013], [-2.007, 2.838, 4.013], [-6.02, 2.838, 4.013], [-2.007, 1.419, 6.02], [-6.02, 1.419, 6.02], [0.0, 0.0, 6.02], [-4.013, 0.0, 6.02], [-4.044, 4.267, 8.116], [-0.013, 4.425, 8.088], [-1.95, 2.888, 8.062], [-6.212, 2.805, 7.977], [-6.892, 1.2, 9.731], [-3.372, 6.103, 9.766], [-1.149, 2.209, 10.389], [-0.967, 5.039, 10.624], [-5.854, 4.349, 10.443], [-4.874, 1.716, 11.226], [-3.597, 5.031, 12.098], [-7.402, 1.774, 12.516], [-2.541, 2.271, 12.927], [-4.929, 3.323, 12.956], [-6.899, 4.694, 13.132], [-5.05, 0.838, 13.418], [-1.425, 5.294, 13.275], [-0.7, 3.678, 14.856], [-3.631, 4.866, 15.046], [-6.205, 2.832, 15.196], [-3.659, 2.101, 15.236], [-6.526, 5.761, 15.268], [-0.928, 1.071, 15.434], [0.414, 4.713, 17.355], [-4.959, 0.999, 17.314], [-2.313, 3.028, 17.295], [0.492, 1.97, 17.374], [-4.94, 3.898, 17.313], [-2.478, 5.826, 17.353], [-6.245, 2.86, 19.546], [-3.61, 4.806, 19.514], [-0.946, 1.004, 19.404], [-6.244, 5.771, 19.497], [-3.648, 1.914, 19.474], [-0.917, 3.788, 19.441], [-4.956, 0.907, 21.746], [-2.265, 2.824, 21.563], [0.393, 4.819, 21.553], [-4.848, 3.816, 21.656], [-2.235, 5.722, 21.678], [0.354, 1.909, 21.673]]}}, {"contact_face": "(100)", "contact_strains_percent": [4.1, -1.8], "area_angstrom2": 91.1, "formula": "Ge107Ni36Sc45", "electron_barrier_eV": 0.39, "hole_barrier_eV": 0.27, "interface_energy_J_per_m2": -0.49, "depth_of_the_deepest_atom_whose_bonding_differs_from_the_bulks_angstrom": 4.1, "k_mesh": [4, 2, 1], "largest_force_eV_per_angstrom": 0.078, "relaxation_settled": true, "thickest_mixed_layer_angstrom": 5.9, "contact_atoms": 81, "contact_atoms_over_3.6_angstrom_from_the_semiconductors": 34, "structure_from_the_learned_potential": {"lattice_angstrom": [[4.013, 5.676, 0.0], [-12.04, 5.676, 0.0], [5.762, -2.315, 40.664]], "species": ["Sc", "Sc", "Sc", "Sc", "Sc", "Sc", "Sc", "Sc", "Sc", "Ni", "Ni", "Ni", "Ge", "Ni", "Ni", "Ni", "Ge", "Ni", "Ge", "Ni", "Ge", "Ge", "Ge", "Sc", "Sc", "Sc", "Sc", "Sc", "Sc", "Ge", "Sc", "Ge", "Ge", "Ge", "Ge", "Sc", "Ge", "Ge", "Ge", "Sc", "Ni", "Ge", "Ge", "Sc", "Ge", "Ge", "Ge", "Ge", "Ge", "Ge", "Ge", "Ge", "Ge", "Ge", "Ge", "Ge", "Ge", "Ge", "Ge", "Ge", "Ge", "Ge", "Ge", "Ge", "Ge", "Ge", "Ge", "Ge", "Ge", "Ge", "Ge", "Ge", "Ge", "Ge", "Ge", "Ge", "Ge", "Ge", "Ge", "Ge", "Ge", "Ge", "Ge", "Ge", "Ge", "Ge", "Ge", "Ge", "Ge", "Ge", "Ge", "Ge", "Ge", "Ge", "Ge", "Ge", "Ge", "Ge", "Ge", "Ge", "Ge", "Ge", "Ge", "Ge", "Ge", "Ge", "Ge", "Ge", "Ge", "Ge", "Ge", "Ge", "Ge", "Ge", "Ge", "Ge", "Ge", "Ge", "Ge", "Ge", "Ge", "Ge", "Ge", "Ge", "Ge", "Ge", "Ge", "Ge", "Ge", "Ge", "Ge", "Ge", "Sc", "Ge", "Sc", "Sc", "Sc", "Sc", "Sc", "Sc", "Sc", "Ge", "Ge", "Ni", "Ni", "Ni", "Ni", "Ni", "Ni", "Ni", "Ni", "Ni", "Sc", "Sc", "Sc", "Sc", "Sc", "Sc", "Sc", "Sc", "Sc", "Ni", "Ni", "Ni", "Ni", "Ni", "Ni", "Ni", "Ni", "Ni", "Sc", "Sc", "Sc", "Sc", "Sc", "Sc", "Sc", "Sc", "Sc", "Ni", "Ni", "Ni", "Ni", "Ni", "Ni", "Ni", "Ni", "Ni"], "cartesian_positions_angstrom": [[-7.035, 3.772, -16.75], [-9.954, 7.454, -16.88], [-3.885, 6.545, -16.704], [-6.986, 7.024, -16.562], [2.084, 4.866, -16.693], [-0.876, 6.409, -16.44], [-0.925, 3.21, -16.679], [-6.706, 10.064, -16.768], [-3.961, 3.535, -16.197], [-8.729, 5.279, -15.7], [-2.504, 1.382, -15.534], [-4.992, 8.428, -15.363], [-0.129, 0.935, -15.397], [-5.694, 5.386, -15.084], [-2.366, 5.005, -14.841], [-1.954, 8.33, -14.548], [-8.316, 9.093, -14.687], [1.264, 2.755, -14.557], [0.067, 4.753, -14.396], [2.412, 5.244, -14.008], [-3.721, 6.89, -13.912], [-9.032, 6.83, -14.054], [0.119, 7.451, -13.681], [-7.767, 4.386, -13.494], [-6.334, 7.62, -13.231], [-4.455, 4.493, -13.038], [-1.227, 2.509, -13.261], [-11.122, 5.428, -13.044], [-1.616, 5.582, -12.224], [-2.122, 8.367, -12.027], [2.035, 3.12, -12.019], [1.998, 5.872, -11.805], [-8.24, 6.696, -11.517], [-5.38, 9.476, -11.334], [0.028, 1.492, -10.946], [-3.238, 2.535, -10.742], [-3.988, 5.443, -10.351], [-8.06, 10.204, -10.511], [-5.916, 7.302, -10.208], [-6.786, 4.699, -10.366], [-0.896, 3.526, -10.397], [0.093, 5.632, -9.994], [-2.154, 7.101, -9.908], [-9.905, 5.94, -9.505], [-1.972, 2.727, -8.226], [-3.965, 4.276, -8.091], [-9.999, 8.356, -8.167], [-5.988, 8.463, -8.005], [0.075, 4.159, -7.994], [-6.06, 2.927, -7.957], [-8.027, 9.83, -8.014], [-8.106, 4.346, -8.013], [-6.02, 7.095, -6.02], [-2.007, 7.095, -6.02], [-10.033, 7.095, -6.02], [-2.007, 1.419, -6.02], [-8.027, 5.676, -6.02], [-4.013, 5.676, -6.02], [0.0, 0.0, -6.02], [0.0, 5.676, -6.02], [-8.027, 4.257, -4.013], [-4.013, 4.257, -4.013], [-8.027, 9.932, -4.013], [0.0, 4.257, -4.013], [-6.02, 8.514, -4.013], [-6.02, 2.838, -4.013], [2.007, 2.838, -4.013], [-2.007, 2.838, -4.013], [-6.02, 7.095, -2.007], [-2.007, 7.095, -2.007], [-10.033, 7.095, -2.007], [-2.007, 1.419, -2.007], [-8.027, 5.676, -2.007], [-4.013, 5.676, -2.007], [0.0, 0.0, -2.007], [0.0, 5.676, -2.007], [-8.027, 4.257, 0.0], [-4.013, 4.257, 0.0], [-8.027, 9.932, 0.0], [0.0, 4.257, 0.0], [-6.02, 8.514, 0.0], [-6.02, 2.838, 0.0], [2.007, 2.838, 0.0], [-2.007, 2.838, 0.0], [-6.02, 7.095, 2.007], [-2.007, 7.095, 2.007], [-10.033, 7.095, 2.007], [-2.007, 1.419, 2.007], [-8.027, 5.676, 2.007], [-4.013, 5.676, 2.007], [0.0, 0.0, 2.007], [0.0, 5.676, 2.007], [-8.027, 4.257, 4.013], [-4.013, 4.257, 4.013], [-8.027, 9.932, 4.013], [0.0, 4.257, 4.013], [-6.02, 8.514, 4.013], [-6.02, 2.838, 4.013], [2.007, 2.838, 4.013], [-2.007, 2.838, 4.013], [-6.02, 7.095, 6.02], [-2.007, 7.095, 6.02], [-10.033, 7.095, 6.02], [-2.007, 1.419, 6.02], [-8.027, 5.676, 6.02], [-4.013, 5.676, 6.02], [0.0, 0.0, 6.02], [0.0, 5.676, 6.02], [-6.003, 8.564, 7.998], [-4.032, 4.245, 8.021], [-2.015, 2.841, 8.029], [-8.043, 9.938, 8.044], [-0.02, 4.277, 8.046], [-7.98, 4.266, 8.04], [-2.0, 8.472, 8.062], [-10.056, 8.524, 8.025], [-2.012, 1.406, 10.017], [-3.97, 5.636, 10.054], [-6.021, 7.198, 10.026], [0.017, 5.636, 10.101], [-8.054, 11.339, 10.059], [-8.042, 5.713, 10.038], [-1.985, 7.093, 10.114], [-10.069, 7.101, 10.031], [-3.849, 4.069, 12.075], [0.017, 4.133, 12.093], [-1.985, 2.54, 12.192], [-2.132, 8.416, 12.204], [-6.088, 8.609, 12.165], [-9.945, 8.281, 12.156], [-8.201, 10.104, 12.177], [-8.101, 4.5, 12.181], [-5.704, 5.825, 12.432], [0.278, 5.971, 13.78], [-2.307, 5.104, 14.41], [-3.984, 8.386, 14.463], [1.78, 3.793, 14.57], [-1.234, 1.348, 14.552], [-4.655, 2.72, 14.631], [-7.013, 9.674, 14.63], [-7.93, 6.253, 14.581], [-10.522, 6.641, 15.39], [-5.135, 5.816, 15.064], [0.817, 6.004, 16.12], [-6.087, 7.752, 16.096], [-8.746, 8.118, 16.283], [-6.401, 4.052, 16.166], [-2.576, 3.104, 16.202], [-2.528, 6.97, 16.2], [3.71, 5.324, 16.409], [0.255, 2.682, 16.435], [-9.179, 4.682, 16.308], [-1.115, 4.765, 17.543], [-4.16, 5.218, 17.518], [-10.488, 6.683, 18.158], [-4.718, 2.196, 17.702], [-7.358, 6.046, 17.711], [-3.971, 8.453, 17.732], [1.937, 4.137, 17.828], [-1.574, 1.489, 17.836], [-6.991, 9.222, 17.974], [-9.14, 4.773, 19.413], [-5.591, 7.153, 19.371], [-6.096, 4.137, 19.074], [3.819, 5.297, 19.515], [-8.673, 7.909, 19.527], [0.521, 6.014, 19.301], [0.058, 2.97, 19.299], [-2.515, 6.593, 19.227], [-2.855, 3.401, 19.234], [-6.817, 9.109, 21.103], [-7.397, 5.978, 20.877], [-3.758, 8.537, 20.824], [1.889, 4.081, 20.844], [-10.466, 6.617, 21.238], [-1.222, 4.751, 20.869], [-1.567, 1.554, 20.858], [-4.297, 5.222, 20.668], [-4.727, 2.217, 20.818], [-9.032, 4.837, 22.628], [-5.395, 6.958, 22.129], [-6.334, 4.168, 22.689], [3.665, 5.267, 22.254], [-8.78, 8.163, 22.551], [0.565, 6.054, 22.443], [0.172, 2.985, 22.476], [-2.599, 6.598, 22.195], [-2.864, 3.235, 22.423]]}, "structure_relaxed_in_r2scan": {"lattice_angstrom": [[4.013, 5.676, 0.0], [-12.04, 5.676, 0.0], [5.73, -2.301, 40.646]], "species": ["Sc", "Sc", "Sc", "Sc", "Sc", "Sc", "Sc", "Sc", "Sc", "Ni", "Ni", "Ni", "Ge", "Ni", "Ni", "Ni", "Ge", "Ni", "Ge", "Ni", "Ge", "Ge", "Ge", "Sc", "Sc", "Sc", "Sc", "Sc", "Sc", "Ge", "Sc", "Ge", "Ge", "Ge", "Ge", "Sc", "Ge", "Ge", "Ge", "Sc", "Ni", "Ge", "Ge", "Sc", "Ge", "Ge", "Ge", "Ge", "Ge", "Ge", "Ge", "Ge", "Ge", "Ge", "Ge", "Ge", "Ge", "Ge", "Ge", "Ge", "Ge", "Ge", "Ge", "Ge", "Ge", "Ge", "Ge", "Ge", "Ge", "Ge", "Ge", "Ge", "Ge", "Ge", "Ge", "Ge", "Ge", "Ge", "Ge", "Ge", "Ge", "Ge", "Ge", "Ge", "Ge", "Ge", "Ge", "Ge", "Ge", "Ge", "Ge", "Ge", "Ge", "Ge", "Ge", "Ge", "Ge", "Ge", "Ge", "Ge", "Ge", "Ge", "Ge", "Ge", "Ge", "Ge", "Ge", "Ge", "Ge", "Ge", "Ge", "Ge", "Ge", "Ge", "Ge", "Ge", "Ge", "Ge", "Ge", "Ge", "Ge", "Ge", "Ge", "Ge", "Ge", "Ge", "Ge", "Ge", "Ge", "Ge", "Ge", "Ge", "Sc", "Ge", "Sc", "Sc", "Sc", "Sc", "Sc", "Sc", "Sc", "Ge", "Ge", "Ni", "Ni", "Ni", "Ni", "Ni", "Ni", "Ni", "Ni", "Ni", "Sc", "Sc", "Sc", "Sc", "Sc", "Sc", "Sc", "Sc", "Sc", "Ni", "Ni", "Ni", "Ni", "Ni", "Ni", "Ni", "Ni", "Ni", "Sc", "Sc", "Sc", "Sc", "Sc", "Sc", "Sc", "Sc", "Sc", "Ni", "Ni", "Ni", "Ni", "Ni", "Ni", "Ni", "Ni", "Ni"], "cartesian_positions_angstrom": [[-7.039, 3.797, -16.746], [-9.947, 7.485, -16.834], [-3.853, 6.532, -16.681], [-6.96, 7.04, -16.594], [2.114, 4.9, -16.676], [-0.855, 6.396, -16.459], [-0.931, 3.192, -16.709], [-6.658, 10.071, -16.714], [-3.982, 3.53, -16.221], [-8.695, 5.334, -15.737], [-2.532, 1.404, -15.538], [-4.923, 8.386, -15.335], [-0.127, 0.943, -15.391], [-5.683, 5.394, -15.08], [-2.363, 5.027, -14.83], [-2.006, 8.324, -14.538], [-8.356, 9.087, -14.658], [1.252, 2.755, -14.522], [0.06, 4.739, -14.416], [2.391, 5.272, -14.026], [-3.719, 6.859, -13.862], [-9.038, 6.82, -14.027], [0.085, 7.382, -13.666], [-7.764, 4.403, -13.518], [-6.356, 7.639, -13.242], [-4.425, 4.447, -13.051], [-1.253, 2.497, -13.284], [-11.124, 5.41, -13.052], [-1.652, 5.569, -12.215], [-2.131, 8.362, -12.024], [2.041, 3.128, -12.012], [2.006, 5.883, -11.809], [-8.192, 6.685, -11.479], [-5.333, 9.462, -11.328], [0.043, 1.496, -10.958], [-3.296, 2.546, -10.734], [-4.026, 5.451, -10.383], [-8.081, 10.227, -10.518], [-5.924, 7.298, -10.197], [-6.762, 4.657, -10.332], [-0.817, 3.524, -10.284], [0.128, 5.664, -9.958], [-2.161, 7.057, -9.912], [-9.874, 5.91, -9.506], [-2.006, 2.73, -8.217], [-3.975, 4.302, -8.102], [-10.023, 8.349, -8.163], [-6.004, 8.457, -8.006], [0.052, 4.147, -7.962], [-6.062, 2.917, -7.962], [-8.052, 9.825, -8.013], [-8.116, 4.33, -8.003], [-6.02, 7.095, -6.02], [-2.007, 7.095, -6.02], [-10.033, 7.095, -6.02], [-2.007, 1.419, -6.02], [-8.027, 5.676, -6.02], [-4.013, 5.676, -6.02], [0.0, 0.0, -6.02], [0.0, 5.676, -6.02], [-8.027, 4.257, -4.013], [-4.013, 4.257, -4.013], [-8.027, 9.932, -4.013], [0.0, 4.257, -4.013], [-6.02, 8.514, -4.013], [-6.02, 2.838, -4.013], [2.007, 2.838, -4.013], [-2.007, 2.838, -4.013], [-6.02, 7.095, -2.007], [-2.007, 7.095, -2.007], [-10.033, 7.095, -2.007], [-2.007, 1.419, -2.007], [-8.027, 5.676, -2.007], [-4.013, 5.676, -2.007], [0.0, 0.0, -2.007], [0.0, 5.676, -2.007], [-8.027, 4.257, 0.0], [-4.013, 4.257, 0.0], [-8.027, 9.932, 0.0], [0.0, 4.257, 0.0], [-6.02, 8.514, 0.0], [-6.02, 2.838, 0.0], [2.007, 2.838, 0.0], [-2.007, 2.838, 0.0], [-6.02, 7.095, 2.007], [-2.007, 7.095, 2.007], [-10.033, 7.095, 2.007], [-2.007, 1.419, 2.007], [-8.027, 5.676, 2.007], [-4.013, 5.676, 2.007], [0.0, 0.0, 2.007], [0.0, 5.676, 2.007], [-8.027, 4.257, 4.013], [-4.013, 4.257, 4.013], [-8.027, 9.932, 4.013], [0.0, 4.257, 4.013], [-6.02, 8.514, 4.013], [-6.02, 2.838, 4.013], [2.007, 2.838, 4.013], [-2.007, 2.838, 4.013], [-6.02, 7.095, 6.02], [-2.007, 7.095, 6.02], [-10.033, 7.095, 6.02], [-2.007, 1.419, 6.02], [-8.027, 5.676, 6.02], [-4.013, 5.676, 6.02], [0.0, 0.0, 6.02], [0.0, 5.676, 6.02], [-6.001, 8.569, 7.982], [-4.028, 4.24, 8.014], [-2.0, 2.843, 8.031], [-8.04, 9.941, 8.036], [-0.005, 4.28, 8.039], [-7.975, 4.26, 8.027], [-1.999, 8.467, 8.056], [-10.043, 8.522, 8.017], [-1.98, 1.428, 10.032], [-3.981, 5.626, 10.039], [-6.006, 7.19, 10.005], [0.041, 5.659, 10.087], [-8.034, 11.339, 10.047], [-8.025, 5.711, 10.014], [-1.991, 7.087, 10.108], [-10.051, 7.101, 10.012], [-3.832, 4.063, 12.064], [0.077, 4.176, 12.072], [-1.904, 2.608, 12.192], [-2.119, 8.398, 12.195], [-6.077, 8.598, 12.122], [-9.897, 8.267, 12.131], [-8.193, 10.11, 12.153], [-8.085, 4.472, 12.153], [-5.703, 5.807, 12.464], [0.221, 5.918, 13.862], [-2.37, 5.098, 14.463], [-4.02, 8.365, 14.483], [1.787, 3.747, 14.534], [-1.309, 1.347, 14.6], [-4.683, 2.683, 14.622], [-7.036, 9.666, 14.623], [-7.995, 6.234, 14.574], [-10.565, 6.64, 15.289], [-5.213, 5.83, 15.084], [0.741, 5.973, 16.187], [-6.143, 7.784, 16.076], [-8.773, 8.089, 16.295], [-6.412, 4.004, 16.127], [-2.632, 3.068, 16.219], [-2.507, 6.963, 16.25], [3.758, 5.341, 16.448], [0.273, 2.68, 16.415], [-9.23, 4.686, 16.312], [-1.128, 4.729, 17.54], [-4.162, 5.211, 17.509], [-10.453, 6.662, 18.08], [-4.713, 2.187, 17.699], [-7.333, 6.014, 17.676], [-3.984, 8.47, 17.721], [1.935, 4.133, 17.803], [-1.561, 1.5, 17.833], [-7.014, 9.21, 17.962], [-9.146, 4.761, 19.407], [-5.608, 7.173, 19.362], [-6.081, 4.096, 19.08], [3.81, 5.346, 19.456], [-8.68, 7.892, 19.48], [0.552, 5.988, 19.272], [0.13, 2.901, 19.343], [-2.524, 6.601, 19.181], [-2.887, 3.399, 19.269], [-6.818, 9.107, 21.088], [-7.391, 5.971, 20.848], [-3.761, 8.522, 20.829], [1.934, 4.09, 20.846], [-10.48, 6.624, 21.195], [-1.192, 4.746, 20.819], [-1.599, 1.556, 20.858], [-4.298, 5.227, 20.683], [-4.741, 2.19, 20.819], [-9.017, 4.836, 22.577], [-5.389, 6.967, 22.135], [-6.321, 4.182, 22.682], [3.652, 5.303, 22.25], [-8.795, 8.167, 22.537], [0.574, 6.031, 22.437], [0.166, 3.0, 22.426], [-2.566, 6.577, 22.194], [-2.88, 3.301, 22.352]]}}, {"contact_face": "(111)", "contact_strains_percent": [4.1, 2.0], "area_angstrom2": 91.1, "formula": "Ge109Ni36Sc42", "electron_barrier_eV": 0.63, "hole_barrier_eV": 0.02, "interface_energy_J_per_m2": -0.5, "depth_of_the_deepest_atom_whose_bonding_differs_from_the_bulks_angstrom": 6.0, "k_mesh": [4, 2, 1], "largest_force_eV_per_angstrom": 0.065, "relaxation_settled": true, "thickest_mixed_layer_angstrom": 4.4, "contact_atoms": 78, "contact_atoms_over_3.6_angstrom_from_the_semiconductors": 33, "structure_from_the_learned_potential": {"lattice_angstrom": [[-8.027, 0.0, 0.0], [-4.013, -11.351, 0.0], [-3.779, -4.455, 40.731]], "species": ["Ni", "Ni", "Ni", "Ni", "Ni", "Sc", "Sc", "Sc", "Sc", "Sc", "Ni", "Ge", "Ge", "Ge", "Ni", "Ni", "Ge", "Ge", "Sc", "Sc", "Ni", "Ge", "Ni", "Ni", "Ge", "Ge", "Sc", "Sc", "Sc", "Ge", "Ge", "Ge", "Ge", "Ge", "Ge", "Ge", "Sc", "Ge", "Ge", "Ge", "Ge", "Ge", "Ge", "Ge", "Ge", "Ge", "Ge", "Ge", "Ge", "Ge", "Ge", "Ge", "Ge", "Ge", "Ge", "Ge", "Ge", "Ge", "Ge", "Ge", "Ge", "Ge", "Ge", "Ge", "Ge", "Ge", "Ge", "Ge", "Ge", "Ge", "Ge", "Ge", "Ge", "Ge", "Ge", "Ge", "Ge", "Ge", "Ge", "Ge", "Ge", "Ge", "Ge", "Ge", "Ge", "Ge", "Ge", "Ge", "Ge", "Ge", "Ge", "Ge", "Ge", "Ge", "Ge", "Ge", "Ge", "Ge", "Ge", "Ge", "Ge", "Ge", "Ge", "Ge", "Ge", "Ge", "Ge", "Ge", "Ge", "Ge", "Ge", "Ge", "Ge", "Ge", "Ge", "Ge", "Ge", "Ge", "Ge", "Ge", "Ge", "Ge", "Ge", "Ge", "Sc", "Sc", "Sc", "Ge", "Ge", "Sc", "Sc", "Sc", "Ge", "Ge", "Ge", "Ge", "Ni", "Ge", "Ni", "Ni", "Ni", "Ni", "Sc", "Sc", "Sc", "Sc", "Sc", "Ni", "Ni", "Ni", "Ni", "Ni", "Sc", "Sc", "Sc", "Sc", "Sc", "Ni", "Ni", "Ni", "Ni", "Ni", "Sc", "Sc", "Sc", "Sc", "Sc", "Ni", "Ni", "Ni", "Ni", "Ni", "Sc", "Sc", "Sc", "Sc", "Sc", "Ni", "Ni", "Ni", "Ni", "Ni", "Sc", "Sc", "Sc", "Sc", "Sc"], "cartesian_positions_angstrom": [[-10.426, -6.984, -16.254], [-2.364, -2.136, -16.021], [-6.061, -9.098, -16.056], [-6.149, -5.12, -15.97], [-5.806, -0.291, -15.165], [-7.502, -7.222, -14.876], [-3.606, -4.883, -14.932], [-11.699, -9.438, -14.821], [-2.869, 0.279, -14.668], [-6.978, -3.086, -14.648], [-4.893, -7.077, -14.514], [-4.239, -2.116, -14.16], [-8.244, -0.767, -14.073], [-9.102, -9.508, -13.814], [-10.082, -7.33, -13.998], [-1.781, -2.91, -13.912], [-8.96, -5.128, -13.494], [-5.747, -8.603, -12.947], [-6.204, -5.62, -12.486], [-5.961, -0.199, -12.281], [-4.969, -10.759, -12.259], [-3.634, -6.599, -12.475], [-7.405, -10.045, -12.159], [-11.071, -8.856, -12.094], [-5.806, -2.956, -12.047], [-2.84, -1.052, -12.102], [-8.78, -7.674, -11.704], [-8.401, -2.235, -11.718], [-3.209, -3.849, -11.84], [-8.822, -4.777, -10.865], [-6.073, -9.809, -10.102], [-8.01, 0.059, -10.116], [-8.204, -11.161, -10.06], [-10.228, -9.628, -9.99], [-5.367, -4.284, -9.859], [-7.069, -6.247, -9.94], [-4.08, -7.289, -9.69], [-2.159, -2.865, -8.024], [-2.829, -4.938, -9.232], [-4.086, -1.321, -8.059], [-6.049, -2.801, -8.002], [-8.118, -1.446, -8.128], [-10.236, -8.257, -7.876], [-7.942, -7.259, -7.896], [-5.776, -8.406, -7.913], [-10.033, -9.932, -6.02], [-6.02, -9.932, -6.02], [-6.02, -4.257, -6.02], [-2.007, -4.257, -6.02], [-8.027, -5.676, -6.02], [-4.013, -5.676, -6.02], [-8.027, -11.351, -6.02], [-4.013, -11.351, -6.02], [-8.027, -7.095, -4.013], [-4.013, -7.095, -4.013], [-4.013, -1.419, -4.013], [-8.027, -1.419, -4.013], [-6.02, -2.838, -4.013], [-2.007, -2.838, -4.013], [-6.02, -8.514, -4.013], [-10.033, -8.514, -4.013], [-6.02, -4.257, -2.007], [-2.007, -4.257, -2.007], [-6.02, -9.932, -2.007], [-10.033, -9.932, -2.007], [-8.027, -11.351, -2.007], [-4.013, -11.351, -2.007], [-4.013, -5.676, -2.007], [-8.027, -5.676, -2.007], [-4.013, -1.419, 0.0], [-8.027, -1.419, 0.0], [-4.013, -7.095, 0.0], [-8.027, -7.095, 0.0], [-6.02, -8.514, 0.0], [-10.033, -8.514, 0.0], [-2.007, -2.838, 0.0], [-6.02, -2.838, 0.0], [-6.02, -9.932, 2.007], [-10.033, -9.932, 2.007], [-2.007, -4.257, 2.007], [-6.02, -4.257, 2.007], [-4.013, -5.676, 2.007], [-8.027, -5.676, 2.007], [-4.013, -11.351, 2.007], [-8.027, -11.351, 2.007], [-4.013, -7.095, 4.013], [-8.027, -7.095, 4.013], [-8.027, -1.419, 4.013], [-4.013, -1.419, 4.013], [-2.007, -2.838, 4.013], [-6.02, -2.838, 4.013], [-10.033, -8.514, 4.013], [-6.02, -8.514, 4.013], [-2.007, -4.257, 6.02], [-6.02, -4.257, 6.02], [-10.033, -9.932, 6.02], [-6.02, -9.932, 6.02], [-4.013, -11.351, 6.02], [-8.027, -11.351, 6.02], [-8.027, -5.676, 6.02], [-4.013, -5.676, 6.02], [-6.013, -8.493, 8.004], [-4.035, -1.41, 8.003], [-8.014, -1.415, 8.04], [-2.019, -2.821, 8.013], [-8.047, -7.109, 8.023], [-6.014, -2.841, 8.014], [-3.985, -7.098, 8.038], [-10.04, -8.58, 8.17], [-6.06, -10.053, 9.895], [-8.164, -11.314, 9.963], [-2.004, -4.268, 9.993], [-11.969, -11.315, 10.034], [-8.0, -5.652, 10.001], [-5.984, -4.262, 10.022], [-3.999, -5.744, 10.108], [-10.063, -9.728, 10.459], [-8.07, -7.216, 11.852], [-6.057, -8.802, 11.953], [-3.972, -7.408, 11.961], [-3.948, -1.328, 11.968], [-6.013, -2.816, 12.042], [-2.063, -2.934, 12.047], [-8.084, -1.298, 12.107], [-3.134, -5.209, 13.397], [-9.843, -8.532, 13.321], [-6.107, -11.31, 13.676], [-8.567, -5.966, 14.037], [-5.691, -4.254, 14.092], [-5.949, -7.302, 14.117], [-5.566, -0.562, 14.073], [-8.346, -3.105, 14.247], [-3.873, -9.953, 14.44], [-7.875, -9.749, 15.187], [-3.476, -3.021, 15.268], [-3.196, -7.238, 15.569], [-7.074, -5.26, 15.671], [-7.627, -0.817, 15.825], [-8.444, -7.496, 15.882], [-4.468, -5.274, 15.919], [-3.809, -0.728, 15.938], [-1.619, -1.899, 16.106], [-9.735, -4.866, 16.646], [-5.953, -2.807, 16.674], [-10.227, -9.585, 16.716], [-5.686, -10.681, 16.79], [-5.968, -7.21, 17.177], [-7.68, -9.268, 17.637], [-3.325, -2.591, 17.725], [-3.267, -6.983, 17.914], [-7.215, -4.814, 17.985], [-7.359, -0.147, 18.092], [-8.614, -2.445, 18.548], [-4.555, -0.343, 18.454], [-4.353, -9.21, 19.123], [-8.707, -7.073, 18.643], [-4.504, -4.771, 18.641], [-1.872, -0.196, 19.372], [-9.796, -9.471, 19.414], [-5.79, -6.899, 19.671], [-1.833, -4.74, 19.437], [-5.9, -2.535, 19.402], [-7.242, -4.745, 20.478], [-3.217, -2.485, 20.382], [-7.106, -0.328, 20.554], [-7.223, -9.28, 20.296], [-3.147, -6.862, 20.619], [-8.567, -2.541, 21.35], [-4.46, -0.181, 21.038], [-4.511, -9.19, 21.617], [-8.505, -7.029, 21.28], [-4.475, -4.672, 21.315], [-5.902, -6.999, 22.244], [-1.782, -4.655, 22.248], [-5.902, -2.61, 22.21], [-1.822, -0.169, 22.026], [-9.907, -9.253, 22.148], [-7.202, -4.647, 23.317], [-3.247, -2.514, 23.045], [-7.34, -0.17, 23.205], [-7.2, -9.284, 23.061], [-3.174, -7.251, 23.274], [-4.658, -9.264, 24.178], [-8.57, -6.942, 23.901], [-4.329, -4.88, 23.948], [-8.68, -2.428, 24.055], [-4.564, -0.198, 23.645]]}, "structure_relaxed_in_r2scan": {"lattice_angstrom": [[-8.027, 0.0, 0.0], [-4.013, -11.351, 0.0], [-3.74, -4.433, 40.72]], "species": ["Ni", "Ni", "Ni", "Ni", "Ni", "Sc", "Sc", "Sc", "Sc", "Sc", "Ni", "Ge", "Ge", "Ge", "Ni", "Ni", "Ge", "Ge", "Sc", "Sc", "Ni", "Ge", "Ni", "Ni", "Ge", "Ge", "Sc", "Sc", "Sc", "Ge", "Ge", "Ge", "Ge", "Ge", "Ge", "Ge", "Sc", "Ge", "Ge", "Ge", "Ge", "Ge", "Ge", "Ge", "Ge", "Ge", "Ge", "Ge", "Ge", "Ge", "Ge", "Ge", "Ge", "Ge", "Ge", "Ge", "Ge", "Ge", "Ge", "Ge", "Ge", "Ge", "Ge", "Ge", "Ge", "Ge", "Ge", "Ge", "Ge", "Ge", "Ge", "Ge", "Ge", "Ge", "Ge", "Ge", "Ge", "Ge", "Ge", "Ge", "Ge", "Ge", "Ge", "Ge", "Ge", "Ge", "Ge", "Ge", "Ge", "Ge", "Ge", "Ge", "Ge", "Ge", "Ge", "Ge", "Ge", "Ge", "Ge", "Ge", "Ge", "Ge", "Ge", "Ge", "Ge", "Ge", "Ge", "Ge", "Ge", "Ge", "Ge", "Ge", "Ge", "Ge", "Ge", "Ge", "Ge", "Ge", "Ge", "Ge", "Ge", "Ge", "Ge", "Ge", "Sc", "Sc", "Sc", "Ge", "Ge", "Sc", "Sc", "Sc", "Ge", "Ge", "Ge", "Ge", "Ni", "Ge", "Ni", "Ni", "Ni", "Ni", "Sc", "Sc", "Sc", "Sc", "Sc", "Ni", "Ni", "Ni", "Ni", "Ni", "Sc", "Sc", "Sc", "Sc", "Sc", "Ni", "Ni", "Ni", "Ni", "Ni", "Sc", "Sc", "Sc", "Sc", "Sc", "Ni", "Ni", "Ni", "Ni", "Ni", "Sc", "Sc", "Sc", "Sc", "Sc", "Ni", "Ni", "Ni", "Ni", "Ni", "Sc", "Sc", "Sc", "Sc", "Sc"], "cartesian_positions_angstrom": [[-10.481, -6.983, -16.26], [-2.385, -2.104, -16.013], [-6.075, -9.106, -16.044], [-6.151, -5.127, -15.964], [-5.811, -0.29, -15.15], [-7.491, -7.235, -14.852], [-3.622, -4.892, -14.92], [-11.711, -9.444, -14.808], [-2.873, 0.299, -14.627], [-6.968, -3.107, -14.623], [-4.909, -7.084, -14.51], [-4.227, -2.129, -14.121], [-8.23, -0.765, -14.096], [-9.105, -9.476, -13.811], [-10.097, -7.328, -14.007], [-1.68, -2.959, -14.006], [-8.97, -5.165, -13.469], [-5.732, -8.603, -12.907], [-6.213, -5.61, -12.467], [-5.982, -0.173, -12.322], [-4.956, -10.782, -12.274], [-3.636, -6.578, -12.488], [-7.425, -10.036, -12.139], [-11.114, -8.834, -12.104], [-5.78, -2.935, -12.045], [-2.864, -1.023, -12.056], [-8.772, -7.669, -11.684], [-8.399, -2.19, -11.756], [-3.159, -3.825, -11.873], [-8.766, -4.714, -10.892], [-6.027, -9.798, -10.125], [-8.019, 0.042, -10.1], [-8.211, -11.109, -10.02], [-10.269, -9.631, -10.009], [-5.285, -4.287, -9.852], [-7.045, -6.216, -9.921], [-4.102, -7.26, -9.688], [-2.161, -2.851, -8.015], [-2.792, -4.93, -9.242], [-4.093, -1.312, -8.056], [-6.037, -2.807, -8.016], [-8.118, -1.468, -8.122], [-10.271, -8.251, -7.862], [-7.961, -7.261, -7.887], [-5.774, -8.373, -7.881], [-10.033, -9.932, -6.02], [-6.02, -9.932, -6.02], [-6.02, -4.257, -6.02], [-2.007, -4.257, -6.02], [-8.027, -5.676, -6.02], [-4.013, -5.676, -6.02], [-8.027, -11.351, -6.02], [-4.013, -11.351, -6.02], [-8.027, -7.095, -4.013], [-4.013, -7.095, -4.013], [-4.013, -1.419, -4.013], [-8.027, -1.419, -4.013], [-6.02, -2.838, -4.013], [-2.007, -2.838, -4.013], [-6.02, -8.514, -4.013], [-10.033, -8.514, -4.013], [-6.02, -4.257, -2.007], [-2.007, -4.257, -2.007], [-6.02, -9.932, -2.007], [-10.033, -9.932, -2.007], [-8.027, -11.351, -2.007], [-4.013, -11.351, -2.007], [-4.013, -5.676, -2.007], [-8.027, -5.676, -2.007], [-4.013, -1.419, 0.0], [-8.027, -1.419, 0.0], [-4.013, -7.095, 0.0], [-8.027, -7.095, 0.0], [-6.02, -8.514, 0.0], [-10.033, -8.514, 0.0], [-2.007, -2.838, 0.0], [-6.02, -2.838, 0.0], [-6.02, -9.932, 2.007], [-10.033, -9.932, 2.007], [-2.007, -4.257, 2.007], [-6.02, -4.257, 2.007], [-4.013, -5.676, 2.007], [-8.027, -5.676, 2.007], [-4.013, -11.351, 2.007], [-8.027, -11.351, 2.007], [-4.013, -7.095, 4.013], [-8.027, -7.095, 4.013], [-8.027, -1.419, 4.013], [-4.013, -1.419, 4.013], [-2.007, -2.838, 4.013], [-6.02, -2.838, 4.013], [-10.033, -8.514, 4.013], [-6.02, -8.514, 4.013], [-2.007, -4.257, 6.02], [-6.02, -4.257, 6.02], [-10.033, -9.932, 6.02], [-6.02, -9.932, 6.02], [-4.013, -11.351, 6.02], [-8.027, -11.351, 6.02], [-8.027, -5.676, 6.02], [-4.013, -5.676, 6.02], [-6.018, -8.489, 8.002], [-4.033, -1.419, 7.993], [-8.012, -1.419, 8.032], [-2.016, -2.82, 8.005], [-8.052, -7.104, 8.025], [-6.016, -2.842, 8.011], [-3.985, -7.103, 8.028], [-10.038, -8.579, 8.164], [-6.063, -10.049, 9.887], [-8.171, -11.323, 9.945], [-2.008, -4.266, 9.98], [-11.955, -11.296, 10.003], [-8.002, -5.647, 10.019], [-5.99, -4.256, 10.018], [-4.013, -5.731, 10.094], [-10.044, -9.724, 10.444], [-8.049, -7.199, 11.888], [-6.041, -8.818, 11.966], [-3.975, -7.384, 11.942], [-3.967, -1.325, 11.961], [-6.021, -2.82, 12.056], [-2.068, -2.926, 12.036], [-8.088, -1.28, 12.076], [-3.126, -5.208, 13.395], [-9.888, -8.53, 13.304], [-6.134, -11.348, 13.666], [-8.561, -5.94, 14.068], [-5.681, -4.284, 14.11], [-5.974, -7.305, 14.103], [-5.581, -0.543, 14.074], [-8.331, -3.064, 14.208], [-3.908, -9.967, 14.435], [-7.883, -9.765, 15.164], [-3.482, -3.044, 15.32], [-3.201, -7.231, 15.57], [-7.058, -5.27, 15.714], [-7.642, -0.803, 15.812], [-8.402, -7.488, 15.875], [-4.466, -5.276, 15.981], [-3.84, -0.765, 15.952], [-1.596, -1.948, 16.098], [-9.726, -4.866, 16.669], [-5.972, -2.791, 16.684], [-10.215, -9.573, 16.718], [-5.75, -10.774, 16.828], [-5.958, -7.196, 17.191], [-7.682, -9.27, 17.627], [-3.308, -2.591, 17.771], [-3.224, -6.976, 17.922], [-7.223, -4.781, 18.021], [-7.33, -0.131, 18.089], [-8.607, -2.442, 18.576], [-4.572, -0.353, 18.483], [-4.343, -9.226, 19.098], [-8.697, -7.077, 18.648], [-4.505, -4.772, 18.656], [-1.854, -0.203, 19.415], [-9.795, -9.464, 19.402], [-5.768, -6.912, 19.702], [-1.847, -4.757, 19.439], [-5.888, -2.535, 19.408], [-7.249, -4.756, 20.516], [-3.201, -2.5, 20.401], [-7.127, -0.309, 20.555], [-7.207, -9.282, 20.286], [-3.163, -6.884, 20.617], [-8.554, -2.555, 21.376], [-4.466, -0.186, 21.067], [-4.525, -9.219, 21.608], [-8.504, -7.064, 21.298], [-4.504, -4.664, 21.315], [-5.888, -7.012, 22.271], [-1.809, -4.677, 22.244], [-5.897, -2.574, 22.206], [-1.835, -0.185, 22.048], [-9.893, -9.238, 22.146], [-7.191, -4.615, 23.306], [-3.245, -2.473, 23.054], [-7.321, -0.155, 23.202], [-7.201, -9.283, 23.04], [-3.146, -7.257, 23.283], [-4.615, -9.278, 24.172], [-8.537, -6.915, 23.918], [-4.338, -4.847, 23.935], [-8.663, -2.45, 24.059], [-4.579, -0.186, 23.679]]}}], "notes_on_the_results": {"notes": ["at electron barriers under 0.28 eV the Fermi level is inside r²SCAN's own conduction band, whose electrons may hold the barrier up", "at hole barriers under 0.02 eV the Fermi level is inside r²SCAN's own valence band, whose holes may hold the barrier up", "in all of its cells the two crystals have mixed, so the interface isn't abrupt: the barrier there is that of the mixed layer found, and not of the contact's own crystal and face, and the interface energy includes the heat of that reaction, as far as this thin cell and short search let it go", "the search could add or remove atoms at the chemical potentials given, as if from a reservoir, and the interface energy includes what that gained; had the two crystals been their only source, with pure elements left over, the same cells would give −0.22 J/m², or less if those elements reacted in turn"]}, "run_times": ["structure search with the learned potential PET-MAD, 5 runs (95 to 197 atoms): 334 to 1,020 s each on 16 vCPUs (AMD EPYC, Intel Xeon).", "r²SCAN relaxation in our DFT code, 2 runs (95 to 130 atoms): 107 to 188 s each on 16 vCPUs (AMD EPYC).", "r²SCAN single point in our DFT code (130 atoms): 751 s on 16 vCPUs (AMD EPYC).", "r²SCAN single point in our DFT code (95 atoms): 170 s on 16 vCPUs (AMD EPYC).", "r²SCAN relaxation in our DFT code, 2 runs (187 to 188 atoms): 206 to 212 s each on 60 vCPUs (AMD EPYC, Intel Xeon).", "r²SCAN single point in our DFT code, 2 runs (187 to 188 atoms): 185 to 220 s each on 60 vCPUs (AMD EPYC, Intel Xeon)."]}